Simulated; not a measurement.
{"formula": "C24H30B2N2O2", "space_group": "P-1", "property": "effective masses", "method": {"name": "r²SCAN+rVV10 without spin–orbit coupling or phonons, as the bare bands' conductivity masses, averaged over each edge's carriers at 300 K", "program": "The DFT code and BoltzTraP2 26.3.1"}, "notes": ["A carrier's mass is the harmonic mean over directions.", "The distance to the next band is the least at one k-point, among the states within 0.1 eV of the edge.", "A density-of-states mass gives the effective density of states at 300 K, and can lie under the conductivity mass where a band isn't parabolic.", "Values are capped at 50 mₑ. A heavier mass is only rough, and the interpolation's noise can make it far too light.", "Coordinates of k are in the reciprocal axes of the conventional cell."], "caution": "The crystal's structure or ground state is in some doubt; see the notes after the results.", "structure": {"cell": {"a": 6.922, "b": 7.177, "c": 10.797, "alpha": 82.2, "beta": 79.11, "gamma": 69.62}, "sites": [["C", "2i", 0.0341, 0.2283, 0.0612], ["C", "2i", 0.0652, 0.1354, 0.4087], ["C", "2i", 0.14, 0.8148, 0.5301], ["C", "2i", 0.1646, 0.1853, 0.7328], ["C", "2i", 0.2084, 0.9469, 0.4403], ["C", "2i", 0.2145, 0.083, 0.1245], ["C", "2i", 0.2104, 0.2995, 0.6242], ["C", "2i", 0.37, 0.3722, 0.1488], ["C", "2i", 0.3244, 0.0272, 0.7755], ["C", "2i", 0.4466, 0.4805, 0.2314], ["C", "2i", 0.4269, 0.9002, 0.3844], ["C", "2i", 0.4146, 0.2552, 0.5654], ["H", "2i", 0.038, 0.8453, 0.99], ["H", "2i", 0.0868, 0.334, -0.0072], ["H", "2i", 0.0075, 0.2173, 0.783], ["H", "2i", 0.0889, 0.6842, 0.8691], ["H", "2i", 0.087, 0.4223, 0.5878], ["H", "2i", 0.1677, 0.9604, 0.178], ["H", "2i", 0.2357, 0.48, 0.1093], ["H", "2i", 0.2461, 0.669, 0.5551], ["H", "2i", 0.3253, 0.5409, 0.3106], ["H", "2i", 0.3452, 0.012, 0.0523], ["H", "2i", 0.2977, 0.9302, 0.8578], ["H", "2i", 0.4905, 0.6052, 0.1789], ["H", "2i", 0.488, 0.3252, 0.0652], ["H", "2i", 0.4527, 0.3386, 0.4787], ["H", "2i", 0.4159, 0.6192, 0.7288], ["B", "2i", 0.2932, 0.1909, 0.2177], ["O", "2i", 0.1264, 0.2682, 0.3269], ["N", "2i", 0.4765, 0.0153, 0.281]], "relaxed_in": "r²SCAN+rVV10", "starting_structure": "a measured one from the Crystallography Open Database"}, "values": {"electron_mass_mₑ": 3.4, "electron_masses_by_direction_mₑ": {"at 2° from a": 1.2, "at 6° from the normal to the ac plane": 41, "normal to the ab plane": "over 50"}, "electron_density_of_states_mass_mₑ": 5.6, "effective_density_of_conduction_states_at_300_K_per_cm3": 3.3e+20, "conduction_bottom_at": "zone-boundary point k = (0, 0.5, 0)", "distance_to_the_next_conduction_band_eV": 0.74, "hole_mass_mₑ": 23, "hole_masses_by_direction_mₑ": {"at 5° from c": 9.8, "at 13° from a": 48, "at 12° from the normal to the ac plane": "over 50"}, "hole_density_of_states_mass_mₑ": 12, "effective_density_of_valence_states_at_300_K_per_cm3": 9.9e+20, "valence_top_at": "zone-boundary point k = (0, 0.5, 0)", "distance_to_the_next_valence_band_eV": 0.89}, "ground_state": {"method": "r²SCAN+rVV10", "program": "dft", "energy_above_hull_meV_per_atom": 169, "magnetic_order": "none"}, "notes_on_the_results": {"notes": ["Electrons, whose edge lies at the zone-boundary point k = (0, 0.5, 0): 1.18 mₑ at 2° from a, 41.3 at 6° from the normal to the ac plane and 110 normal to the ab plane, with a harmonic mean of 3.40. Their density-of-states mass, with all bands and valleys, is 5.60 mₑ. At the edge's own wavevector, the next band lies 0.84 eV higher. Among the states within 0.1 eV of the edge, that vertical distance falls to about 0.74 eV.", "Holes, whose edge lies at the zone-boundary point k = (0, 0.5, 0): 9.82 mₑ at 5° from c, 48.0 at 13° from a and 160 at 12° from the normal to the ac plane, with a harmonic mean of 23.2. Their density-of-states mass, with all bands and valleys, is 11.6 mₑ. At the edge's own wavevector, the next band lies 1.11 eV lower. Among the states within 0.1 eV of the edge, that vertical distance falls to about 0.89 eV.", "The remaining notes are on the crystal's structure and ground state.", "Its volume ends 8% smaller than in the measured structure from which it began. The calculation leaves out thermal and zero-point expansion.", "In our tests on crystals of molecules, so narrow a gap in r²SCAN+rVV10 was typically 25 to 40% narrower than HSE06's, which may itself be too narrow."], "on_the_method": {"known_error": "We have no test on crystals of molecules or on bands as narrow as its electrons' and holes', whose masses depend strongly on the functional, and whose real carriers often hop as small polarons."}}, "run_times": {"this_property": ["r²SCAN+rVV10 single point with band energies, 5 runs (60 atoms, 24 k-points): from 11 s (bands at 61 k-points) to 29 s (bands at 320 k-points) on 16 vCPUs (AMD EPYC), summing to 98 s.", "BoltzTraP2, band interpolation and Boltzmann transport (60 atoms, 2 bands, 520 irreducible k-points): 5 s on 4 vCPUs (Intel Xeon).", "Together these used 26 vCPU-minutes."]}}